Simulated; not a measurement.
{"title": "As in place of Si, by its depth in Si(001)-2×1, strained by −1.5% in its plane", "sort": "surface segregation", "process": "epitaxy on Si from the vapour, or its doping, pretreatment or contamination", "equation": "As (deep) + Si (shallow) → As (shallow) + Si (deep)", "surface": "Si(001)-2×1, strained by −1.5% in its plane: rows of dimers, eight to a cell. It is clean.", "series": [{"series": "surface segregation, as the strain changes (dopant: As; crystal: Si; face: (001)-2×1; cover: none)", "what_changes": "the strain", "here": "strained by −1.5% in its plane"}, {"series": "surface segregation, as the dopant changes (crystal: Si; face: (001)-2×1; cover: none; strain: strained by −1.5% in its plane)", "what_changes": "the dopant", "here": "As"}, {"series": "surface segregation, as the cover changes (dopant: As; crystal: Si; face: (001)-2×1; strain: strained by −1.5% in its plane)", "what_changes": "the cover", "here": "none"}], "method": {"slab": "The slab has 14 atomic layers, and was built, before its strain, at the bulk's r²SCAN+rVV10 lattice constants. Its lowest two layers are held, as is the underside's ending of H. The top's reconstruction and cover were chosen, and weren't tested against others. The dopant was relaxed from the lattice's sites. No other form, such as an interstitial, was searched for. For this record DFT relaxed all but the 64 held atoms of the slab's 256 (Si₂₂₃AsH₃₂), in a periodic cell of 15.14 by 15.14 Å at 90° (2.29 nm²) that is 32.5 Å high. Any DFT that went into making the slab beforehand, as for its lattice constants, was done in our DFT code, another plane-wave PAW code.", "dft": "Plane-wave PAW DFT in VASP 6.6.1, with a cutoff of 500 eV, the single k-point (0.25, 0.25), Gaussian smearing of 0.02 eV and a dipole correction. The PAW datasets are VASP's As_d, H_GW and Si, whose projectors are applied in real space on slabs. Structures were converged on r²SCAN+rVV10's own forces, to 0.03 eV/Å unless a doubt says otherwise, by our optimiser, in which a learned potential only chooses the next point. Each energy is then a single point from a fresh start, with its total moment held at a whole number. Where a closed shell on a slab had orbitals that polarise easily, or a narrow gap, a start with opposed moments was tried too, and a triplet if that won, if the gap was narrow or, in r²SCAN+rVV10, if one atom had filled and empty levels close together. A molecule with a small gap was tried at other total moments. Other methods began from r²SCAN+rVV10's moments, and on a slab kept an open shell's total. The lowest state is given, and that search can miss a lower one. The values in HSE06-D3(BJ), rev-vdW-DF2 and RPBE are such single points on r²SCAN+rVV10's structures, and not those methods' own minima or saddles. RPBE has no dispersion term, so can put a state that dispersion binds, as it does a large adsorbed molecule, far too high. Short launches in RPBE start each run, seed its spins, and print the charges of r²SCAN+rVV10's orbitals, which they then hold still. Their energies and forces, of which VASP can warn, aren't used.", "search": "Each slab was relaxed by DFT from the built lattice, with no search for rebuilt forms, so a lower form may exist."}, "known_errors": ["This sort of step missed our check against measurements. Against 6 measured segregation enthalpies on Si(001) and Ge(001), r²SCAN+rVV10 was off by 0.29 eV on average (53% of their mean size), and too low in 4. On the same structures the error was 0.30 eV (53%) in HSE06-D3(BJ), 0.26 eV (47%) in rev-vdW-DF2, 0.28 eV (51%) in RPBE. Of 9 differences over 0.3 eV between those cases, r²SCAN+rVV10 had the right sign in 8, and was off by 0.39 eV (72%) on average. The references are all one laboratory's, from growth that may not have reached equilibrium, and no compound was checked. These checks, and any counts of repeated searches, are from calculations in our DFT code, another code. On our DFT code's structures for 81 cases, VASP's barriers and energies differed from that code's by a mean 0.016 eV in r²SCAN+rVV10 (1.4% of their mean size), by 0.009 eV or less in HSE06-D3(BJ) and RPBE (under 1%), and by 0.031 eV in rev-vdW-DF2 (3%). In the 38 quickest of 64 cases that were repeated whole, r²SCAN+rVV10's values differed by a median 0.013 eV (1%). But three of those searches ended with another path or site, and had values up to fourfold, or 1.5 eV, apart.", "In our DFT code, a finer k-mesh moved barriers and reaction energies by under 0.01 eV on average (under 1%), and by 0.17 eV at most.", "Segregation energies can depend more on the k-mesh than that average, where the dopant gives a carrier. A dopant can also give its carrier to the surface's own states, and its energy then needn't have levelled off by the deep reference's layer. Those tests were in our DFT code.", "Energies are electronic ones, extrapolated to no smearing, with no zero-point, thermal or entropy terms and no spin–orbit coupling. They hold for this slab and coverage, and the slab's size wasn't varied for this case."], "doubts": ["Some of these results are doubtful; see the notes after them."], "values": [{"quantity": "segregation energy to the top atomic layer", "definition": "The neutral slab's energy with the As atom there, less that with it in the ninth atomic layer, so it's negative where the shallower site is favoured. There is one As atom to 229 Å² of the face, so neither state is the dilute bulk's. A state whose carrier was spread out was also relaxed from the structure and moments of one in which it's trapped.", "eV": {"r²SCAN+rVV10": -1.39, "HSE06-D3(BJ)": -1.37, "rev-vdW-DF2": -1.21, "RPBE": -1.25}, "agreement": "The slab's 3 methods with dispersion agree on the sign, and span 0.18 eV, or 13% of r²SCAN+rVV10's value. RPBE, without dispersion, has the same sign as r²SCAN+rVV10."}, {"quantity": "segregation energy to the second atomic layer", "definition": "As for the value before, at this site.", "eV": {"r²SCAN+rVV10": -0.35, "HSE06-D3(BJ)": -0.4, "rev-vdW-DF2": -0.28, "RPBE": -0.31}, "agreement": "The slab's 3 methods with dispersion agree on the sign, and span 0.12 eV, or 34% of r²SCAN+rVV10's value. RPBE, without dispersion, has the same sign as r²SCAN+rVV10."}, {"quantity": "segregation energy to the third atomic layer (between the dimer rows)", "definition": "As for the value before, at this site.", "eV": {"r²SCAN+rVV10": -0.09, "HSE06-D3(BJ)": -0.09, "rev-vdW-DF2": -0.09, "RPBE": -0.1}, "agreement": "The slab's 3 methods with dispersion agree on the sign, and span 0.00 eV. RPBE, without dispersion, has the same sign as r²SCAN+rVV10."}, {"quantity": "segregation energy to the third atomic layer (under a dimer row)", "definition": "As for the value before, at this site.", "eV": {"r²SCAN+rVV10": -0.34, "HSE06-D3(BJ)": -0.34, "rev-vdW-DF2": -0.29, "RPBE": -0.27}, "agreement": "The slab's 3 methods with dispersion agree on the sign, and span 0.05 eV, or 15% of r²SCAN+rVV10's value. RPBE, without dispersion, has the same sign as r²SCAN+rVV10."}, {"quantity": "segregation energy to the fourth atomic layer (between the dimer rows)", "definition": "As for the value before, at this site.", "eV": {"r²SCAN+rVV10": -0.14, "HSE06-D3(BJ)": -0.13, "rev-vdW-DF2": -0.13, "RPBE": -0.13}, "agreement": "The slab's 3 methods with dispersion agree on the sign, and span 0.01 eV, or 7% of r²SCAN+rVV10's value. RPBE, without dispersion, has the same sign as r²SCAN+rVV10."}, {"quantity": "segregation energy to the fourth atomic layer (under a dimer row)", "definition": "As for the value before, at this site.", "eV": {"r²SCAN+rVV10": -0.4, "HSE06-D3(BJ)": -0.41, "rev-vdW-DF2": -0.34, "RPBE": -0.33}, "agreement": "The slab's 3 methods with dispersion agree on the sign, and span 0.07 eV, or 17% of r²SCAN+rVV10's value. RPBE, without dispersion, has the same sign as r²SCAN+rVV10."}, {"quantity": "segregation energy to the sixth atomic layer", "definition": "As for the value before, at this site.", "eV": {"r²SCAN+rVV10": -0.12, "HSE06-D3(BJ)": -0.13, "rev-vdW-DF2": -0.1, "RPBE": -0.1}, "agreement": "The slab's 3 methods with dispersion agree on the sign, and span 0.03 eV, or 25% of r²SCAN+rVV10's value. RPBE, without dispersion, has the same sign as r²SCAN+rVV10."}], "notes": ["HSE06-D3(BJ)'s values, and any that build on them, are less sure for the state “As in the third atomic layer (between the dimer rows)”, the state “As in the third atomic layer (under a dimer row)”, the state “As in the fourth atomic layer (between the dimer rows)”, the state “As in the fourth atomic layer (under a dimer row)”, the state “As in the sixth atomic layer” and the state “As in the ninth atomic layer”, where r²SCAN+rVV10's gap is under 0.3 eV, since exact exchange on so few k-points can open a false gap.", "HSE06-D3(BJ)'s exact exchange is on VASP's coarser grid (PRECFOCK = Fast). "], "states": {"about": "All of these are r²SCAN+rVV10's, unless a key names another method. An atom's number is its place in the cell, and a bonded neighbour is any atom within about 1.3 times the sum of the covalent radii, which at a saddle can be a mere contact. An atom's moment is that within its Voronoi cell. A slab's gap and edges are those of the whole thin slab at its k-points, surface states and underside included, so they aren't the material's own. Those points omit Γ, so they can overstate even the slab's gap, and serve only to compare states. The dipole is the whole cell's, and is positive where its positive end is on top. Bader's charges are left out where their basins were doubtful, and on a slab with covalent bonds between like atoms, where their signs can mislead. Hirshfeld's are on another scale, and are usually several times smaller. ", "each": [{"state": "As in the top atomic layer", "formula": "Si₂₂₃AsH₃₂", "forms_relaxed_by_dft": 2, "bonded_neighbours_Å": {"As11": "Si27 2.41, Si23 2.41, Si12 2.42"}, "hirshfeld_charges_e": {"As11": -0.04}, "moments_muB": {"cell": 1.0, "Si12": 0.62}, "gap_eV": {"r²SCAN+rVV10": 0.66, "HSE06-D3(BJ)": 1.04}, "band_edges_from_the_vacuum_eV": {"r²SCAN+rVV10": {"highest_filled": -5.32, "lowest_empty": -4.65}, "HSE06-D3(BJ)": {"highest_filled": -5.47, "lowest_empty": -4.44}}, "dipole_e_Å": -0.3, "positions_Å": "As11 8.08 7.57 24.89; Si12 10.48 7.57 24.61; Si23 7.71 5.66 23.47; Si27 7.71 9.48 23.47"}, {"state": "As in the second atomic layer", "formula": "Si₂₂₃AsH₃₂", "forms_relaxed_by_dft": 5, "bonded_neighbours_Å": {"As23": "Si39 2.38, Si11 2.40, Si38 2.41, Si7 2.46"}, "hirshfeld_charges_e": {"As23": 0.01}, "moments_muB": {"cell": 1.0, "Si11": 0.64}, "gap_eV": {"r²SCAN+rVV10": 0.48, "HSE06-D3(BJ)": 0.8}, "band_edges_from_the_vacuum_eV": {"r²SCAN+rVV10": {"highest_filled": -5.19, "lowest_empty": -4.71}, "HSE06-D3(BJ)": {"highest_filled": -5.32, "lowest_empty": -4.52}}, "dipole_e_Å": -0.39, "positions_Å": "Si7 8.14 3.80 24.98; Si11 8.39 7.62 24.64; As23 7.68 5.67 23.44; Si38 5.62 5.69 22.18; Si39 9.49 5.67 21.90"}, {"state": "As in the third atomic layer (between the dimer rows)", "formula": "Si₂₂₃AsH₃₂", "forms_relaxed_by_dft": 4, "bonded_neighbours_Å": {"As38": "Si54 2.43, Si58 2.43, Si22 2.43, Si23 2.43"}, "hirshfeld_charges_e": {"As38": 0.04}, "moments_muB": {"cell": 1.0, "Si8": 0.11, "Si6": 0.11, "Si11": 0.11, "Si9": 0.11}, "gap_eV": {"r²SCAN+rVV10": 0.17, "HSE06-D3(BJ)": 0.19}, "band_edges_from_the_vacuum_eV": {"r²SCAN+rVV10": {"highest_filled": -4.83, "lowest_empty": -4.66}, "HSE06-D3(BJ)": {"highest_filled": -4.68, "lowest_empty": -4.5}}, "dipole_e_Å": -0.4, "positions_Å": "Si22 3.61 5.80 23.49; Si23 7.75 5.55 23.49; As38 5.68 5.68 22.22; Si54 5.65 3.73 20.78; Si58 5.71 7.63 20.78"}, {"state": "As in the third atomic layer (under a dimer row)", "formula": "Si₂₂₃AsH₃₂", "forms_relaxed_by_dft": 2, "bonded_neighbours_Å": {"As39": "Si55 2.36, Si59 2.36, Si23 2.41, Si24 2.41"}, "hirshfeld_charges_e": {"As39": 0.03}, "moments_muB": {"cell": 1.0, "Si12": 0.22, "Si7": 0.21, "Si15": 0.12, "Si4": 0.12}, "gap_eV": {"r²SCAN+rVV10": 0.21, "HSE06-D3(BJ)": 0.31}, "band_edges_from_the_vacuum_eV": {"r²SCAN+rVV10": {"highest_filled": -4.87, "lowest_empty": -4.65}, "HSE06-D3(BJ)": {"highest_filled": -4.79, "lowest_empty": -4.48}}, "dipole_e_Å": -0.39, "positions_Å": "Si23 7.68 5.76 23.48; Si24 11.25 5.59 23.48; As39 9.47 5.68 21.86; Si55 9.47 3.72 20.54; Si59 9.46 7.64 20.54"}, {"state": "As in the fourth atomic layer (between the dimer rows)", "formula": "Si₂₂₃AsH₃₂", "forms_relaxed_by_dft": 4, "bonded_neighbours_Å": {"As58": "Si75 2.42, Si74 2.43, Si38 2.43, Si42 2.43"}, "hirshfeld_charges_e": {"As58": 0.04}, "moments_muB": {"cell": 1.0, "Si11": 0.11}, "gap_eV": {"r²SCAN+rVV10": 0.16, "HSE06-D3(BJ)": 0.18}, "band_edges_from_the_vacuum_eV": {"r²SCAN+rVV10": {"highest_filled": -4.84, "lowest_empty": -4.68}, "HSE06-D3(BJ)": {"highest_filled": -4.69, "lowest_empty": -4.51}}, "dipole_e_Å": -0.48, "positions_Å": "Si38 5.67 5.63 22.26; Si42 5.67 9.52 22.26; As58 5.70 7.57 20.81; Si74 3.80 7.57 19.29; Si75 7.59 7.57 19.29"}, {"state": "As in the fourth atomic layer (under a dimer row)", "formula": "Si₂₂₃AsH₃₂", "forms_relaxed_by_dft": 2, "bonded_neighbours_Å": {"As59": "Si76 2.38, Si75 2.38, Si43 2.40, Si39 2.40"}, "hirshfeld_charges_e": {"As59": 0.02}, "moments_muB": {"cell": 1.0, "Si11": 0.19, "Si8": 0.15, "Si16": 0.15, "Si3": 0.13}, "gap_eV": {"r²SCAN+rVV10": 0.2, "HSE06-D3(BJ)": 0.27}, "band_edges_from_the_vacuum_eV": {"r²SCAN+rVV10": {"highest_filled": -4.86, "lowest_empty": -4.67}, "HSE06-D3(BJ)": {"highest_filled": -4.75, "lowest_empty": -4.48}}, "dipole_e_Å": -0.44, "positions_Å": "Si39 9.47 5.62 22.01; Si43 9.47 9.52 22.00; As59 9.47 7.57 20.61; Si75 7.49 7.57 19.30; Si76 11.47 7.57 19.31"}, {"state": "As in the sixth atomic layer", "formula": "Si₂₂₃AsH₃₂", "forms_relaxed_by_dft": 4, "bonded_neighbours_Å": {"As87": "Si102 2.39, Si75 2.40, Si71 2.41, Si103 2.41"}, "hirshfeld_charges_e": {"As87": 0.04}, "moments_muB": {"cell": 1.0, "Si3": 0.11, "Si11": 0.11}, "gap_eV": {"r²SCAN+rVV10": 0.17, "HSE06-D3(BJ)": 0.2}, "band_edges_from_the_vacuum_eV": {"r²SCAN+rVV10": {"highest_filled": -4.84, "lowest_empty": -4.67}, "HSE06-D3(BJ)": {"highest_filled": -4.7, "lowest_empty": -4.51}}, "dipole_e_Å": -0.67, "positions_Å": "Si71 7.51 3.73 19.38; Si75 7.54 7.63 19.37; As87 7.54 5.68 17.96; Si102 5.63 5.68 16.52; Si103 9.52 5.68 16.59"}, {"state": "As in the ninth atomic layer", "formula": "Si₂₂₃AsH₃₂", "forms_relaxed_by_dft": 4, "bonded_neighbours_Å": {"As139": "Si122 2.40, Si151 2.40, Si155 2.40, Si123 2.41"}, "hirshfeld_charges_e": {"As139": 0.04}, "moments_muB": {"cell": 1.0}, "gap_eV": {"r²SCAN+rVV10": 0.14, "HSE06-D3(BJ)": 0.18}, "band_edges_from_the_vacuum_eV": {"r²SCAN+rVV10": {"highest_filled": -4.84, "lowest_empty": -4.7}, "HSE06-D3(BJ)": {"highest_filled": -4.7, "lowest_empty": -4.52}}, "dipole_e_Å": -0.95, "positions_Å": "Si122 5.62 7.57 15.23; Si123 9.52 7.57 15.28; As139 7.58 7.57 13.85; Si151 7.58 5.63 12.44; Si155 7.58 9.52 12.44"}]}, "notes_on_the_results": {"doubts": ["In the deep reference the dopant's carrier is spread out, while with the dopant in some shallower sites it's trapped on one other atom. Those values include that trapping, which a hybrid tends to favour."]}, "run_times": ["r²SCAN+rVV10 relaxation in VASP, with the learned potential PET-MAD choosing the steps, 28 runs (256 atoms): 3,662 to 17,757 s each on 32 vCPUs (AMD EPYC, Intel Xeon).", "r²SCAN+rVV10 single point in VASP, after a rough start in RPBE, 28 runs (256 atoms): 1,967 to 10,823 s each on 32 vCPUs (AMD EPYC, Intel Xeon).", "rev-vdW-DF2 single point in VASP, after a rough start in RPBE, 8 runs (256 atoms): 1,609 to 4,513 s each on 32 vCPUs (AMD EPYC, Intel Xeon).", "RPBE single point in VASP, after a rough start in RPBE, 8 runs (256 atoms): 1,151 to 2,859 s each on 32 vCPUs (AMD EPYC, Intel Xeon).", "HSE06-D3(BJ) single point in VASP, after a rough start in RPBE, 8 runs (256 atoms): 8,218 to 45,760 s each on 32 vCPUs (AMD EPYC, Intel Xeon).", "a single point in VASP, with no result as it passed its time limit: 54,004 s on 32 vCPUs (AMD EPYC)."]}